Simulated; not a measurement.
{"material": "Pnnm PtGe₂(101) on P4/mmm TiAl(110)", "family": "joints between two conductors", "design": {"substrate": "TiAl", "film": "PtGe2", "fit": 1}, "method": "One abrupt interface between two stoichiometric slabs in vacuum, at 0 K, with the film strained to the substrate. Indices are on the axes of each space group's standard setting. Each crystal was relaxed beforehand in r²SCAN+rVV10 in VASP. The learned potential PET-MAD ranked its faces and endings, and with D3 chose the arrangement, and but for magnetic metals and some other magnets set the film's thinning and inner displacements and each slab's far face, which DFT holds as they are. r²SCAN+rVV10 in our DFT code (PAW, 480 eV, dipole correction) relaxed up to 6 Å on each side of the interface, and the same atoms of each slab alone, for up to three pairs of endings. The values are those of the pair with the highest work of separation less the cost of its two cuts, which is the potential's less what the bare slabs gain in DFT.", "check_against_measurements": {"summary": "The works were compared with published values for 30 pairs. The 6 pairs of solid elements, whose values rest on estimated surface energies, were 0.27 J/m² off (root mean square), but the 24 of a metal on a carbide, nitride or boride, mostly measured as liquid drops and then raised by 28% (the median by which the solid metals' calculated surface energies exceed their liquids' measured surface tensions), were 1.3 J/m² too high on average, and their differences hardly beat predicting none (1.15 against 1.26 J/m²). The work functions of 41 faces, nearly all of elements, were 0.31 eV off, and 0.11 eV too low on average. Works between other compounds, and the distance, are unchecked. About a fifth of the library was added after this comparison: most of its magnets, ordered alloys and semimetals, every crystal of over 24 atoms, and those with Pr, Nd or a noble gas.", "properties": {"work of separation": {"bar": "missed, with an error in a change of 1.18 J/m², against a bar of 0.45 and 1.44 for predicting no change", "least_change_taken_as_resolved": "1.45 J/m²"}, "contact potential": {"bar": "missed, with an error in a change of 0.41 eV, against a bar of 0.30 and 0.82 for predicting no change", "least_change_taken_as_resolved": "0.45 eV"}}}, "warnings": ["Nothing tests how far the two crystals would react in time, or whether this interface could be grown. Other faces, endings or oxygen contents can give very different values."], "caution": "Some of these results are doubtful; see the notes after them.", "substrate": {"formula": "TiAl", "space_group": "P4/mmm", "lattice_lengths_A": [2.806, 2.806, 4.061], "face": "(110)", "cells_in_the_ending": 1, "outer_planes_before_relaxing": "TiAl, TiAl at 2.0 Å", "on_the_relaxed_bare_face": "each element's outermost atom lies at a depth of 0.0 Å for Al and 0.0 Å for Ti", "bare_work_function_eV": 4.2}, "film": {"formula": "PtGe2", "space_group": "Pnnm", "lattice_lengths_A": [5.759, 6.216, 2.939], "face": "(101)", "cells_in_the_ending": 1, "outer_planes_before_relaxing": "Ge₂, Pt₂ at 0.4 Å, Ge₂ at 0.9 Å, Ge₂ at 2.6 Å", "on_the_relaxed_bare_face": "each element's outermost atom lies at a depth of 0.0 Å for Ge and 0.0 Å for Pt", "note": "The lattice lengths are the unstrained crystal's, and the bare levels the strained film's.", "bare_work_function_eV": 4.53}, "fit": "2 cells of PtGe₂(101) on 5 of TiAl(110), with [11-1] along [2-21], in 80.6 Å² and 120 atoms; the film is strained by +1.4% and −1.1% in the plane and −0.1% along its normal", "values": {"work_of_separation_J_per_m2": 3.02, "shortest_distance_across_A": 2.42, "contact_potential_eV": 0.33}, "standard_errors": {}, "definitions": {"work_of_separation_J_per_m2": "The energy to part the interface into two relaxed slabs, with the film still strained.", "shortest_distance_across_A": "The shortest distance between an atom of the substrate and one of the film.", "contact_potential_eV": "The film's work function less the substrate's, on the bare faces that join."}, "search": ["the learned potential PET-MAD, with D3's dispersion, relaxed 32 placings, and has a work of separation of 3.29 J/m² for this one", "TiAl ends, before relaxing and in one cell of its face, in TiAl, TiAl at 2.0 Å", "PtGe₂ ends, before relaxing and in one cell of its face, in Ge₂, Pt₂ at 0.4 Å, Ge₂ at 0.9 Å, Ge₂ at 2.6 Å", "TiAl's (110) is (100) on the fcc-like axes that are often used for it"], "other_endings": [], "bonding": "shortest distance across 2.42 Å (Pt–Al, the film's atom first); contacts within 1.17 times their covalent radii and 0.7 Å of both atoms' shortest: Pt–Al 6.2 per nm² at 2.42–2.93 Å, Pt–Ti 7.4 per nm² at 2.55–3.06 Å, Ge–Ti 17.4 per nm² at 2.61–3.27 Å, Ge–Al 6.2 per nm² at 2.63–2.77 Å", "structure": {"cell_A": [[-7.937, 4.061, 0.0], [-3.969, -8.123, 0.0], [0.0, 0.0, 36.0]], "symbols": "Ti Al Ti Al Ti Al Ti Al Ti Al Ti Al Ti Al Ti Al Ti Al Ti Al Ti Al Ti Al Ti Al Ti Al Ti Al Ti Al Ti Al Ti Al Ti Al Ti Al Ti Al Ti Al Ti Al Ti Al Ti Al Ti Al Ti Al Ti Al Ti Al Ti Al Ge Ge Pt Pt Ge Ge Ge Ge Pt Pt Ge Ge Ge Ge Pt Pt Ge Ge Ge Ge Pt Pt Ge Ge Ge Ge Pt Pt Ge Ge Ge Ge Pt Pt Ge Ge Ge Ge Pt Pt Ge Ge Ge Ge Pt Pt Ge Ge Ge Ge Pt Pt Ge Ge Ge Ge Pt Pt Ge Ge", "substrate_atoms": 60, "positions_from_the_learned_potential_A": [[-5.96, -4.06, 6.57], [-3.97, -2.03, 6.57], [-7.94, -4.06, 8.54], [-5.95, -2.03, 8.5], [-5.95, -4.06, 10.51], [-7.94, -2.03, 10.5], [-7.94, -4.06, 12.45], [-5.95, -2.03, 12.48], [-5.97, -4.08, 14.4], [-7.96, -2.01, 14.41], [-7.92, -3.92, 16.5], [-5.95, -2.03, 16.11], [-5.96, -0.0, 6.57], [-3.97, 2.03, 6.57], [-7.94, -0.0, 8.54], [-5.95, 2.03, 8.5], [-5.95, -0.0, 10.51], [-7.94, 2.03, 10.5], [-7.93, 0.01, 12.45], [-5.95, 2.04, 12.47], [-5.9, 0.05, 14.41], [-7.93, 2.01, 14.45], [-7.81, -0.03, 16.44], [-5.82, 2.06, 16.41], [-1.99, -4.06, 6.57], [-7.94, 2.03, 6.57], [-3.97, -4.06, 8.54], [-1.98, -2.03, 8.5], [-1.98, -4.06, 10.51], [-3.97, -2.03, 10.5], [-3.97, -4.07, 12.45], [-1.98, -2.03, 12.47], [-1.99, -4.06, 14.4], [-3.95, -2.05, 14.43], [-4.05, -4.01, 16.53], [-1.97, -2.14, 16.39], [-1.99, -0.0, 6.57], [-3.97, -6.09, 6.57], [-3.97, -0.0, 8.54], [-5.95, -6.09, 8.5], [-1.98, -0.0, 10.51], [-3.97, 2.03, 10.5], [-3.95, -0.0, 12.45], [-5.96, -6.1, 12.47], [-2.01, -0.01, 14.45], [-7.93, -6.09, 14.46], [-4.02, -0.15, 16.58], [-6.03, -6.09, 16.33], [-9.93, -4.06, 6.57], [-7.94, -2.03, 6.57], [-7.94, 4.06, 8.54], [-9.92, -2.03, 8.5], [-9.92, -4.06, 10.51], [-3.97, -6.09, 10.5], [-0.0, -0.0, 12.47], [-9.93, -2.03, 12.48], [-9.91, -4.07, 14.46], [-3.99, -6.08, 14.48], [-0.03, -0.03, 16.44], [-9.98, -1.96, 16.34], [-9.06, -4.59, 29.43], [-5.48, 0.0, 29.42], [-7.51, 3.68, 29.07], [-3.65, 1.61, 29.07], [-8.01, -2.32, 28.97], [-5.71, -4.9, 28.96], [-4.66, 2.14, 26.9], [-11.02, -3.42, 26.89], [-7.12, 2.16, 26.56], [-3.12, 0.14, 26.56], [-7.59, -3.84, 26.17], [-5.2, -6.4, 26.16], [-4.23, 0.84, 24.37], [-6.67, 3.39, 24.38], [-6.71, 0.88, 23.94], [-8.69, -3.18, 23.94], [-7.2, -5.17, 23.51], [-0.79, 0.4, 23.5], [-3.82, -0.51, 21.73], [-6.17, 2.02, 21.78], [-6.27, -0.46, 21.27], [-8.27, -4.52, 21.34], [-6.77, -6.5, 20.84], [-6.34, -2.98, 20.88], [-9.3, -4.06, 19.09], [-5.77, 0.57, 18.98], [-5.8, -1.88, 18.52], [-7.84, -6.0, 18.37], [-2.21, 0.22, 18.41], [-5.92, -4.38, 18.43], [-3.1, -2.56, 29.43], [-3.5, -6.09, 29.42], [-5.53, -2.41, 29.07], [-9.6, -0.42, 29.07], [-2.06, -0.29, 28.97], [-7.69, 1.19, 28.96], [-2.67, -3.95, 26.9], [-5.07, -1.39, 26.89], [-5.14, -3.93, 26.56], [-9.08, -1.89, 26.56], [-1.64, -1.81, 26.17], [-7.19, -0.31, 26.16], [-10.19, -1.19, 24.37], [-4.69, -2.7, 24.38], [-4.72, -5.21, 23.94], [-2.74, -1.15, 23.94], [-9.18, 0.92, 23.51], [-6.75, -1.63, 23.5], [-9.75, -2.51, 21.75], [-4.25, -4.02, 21.75], [-4.27, -6.49, 21.34], [-2.34, -2.51, 21.29], [-8.75, -0.41, 20.83], [-8.31, 3.06, 21.11], [-3.37, -2.0, 18.98], [-3.71, -5.52, 18.94], [-11.74, -3.9, 19.01], [-9.77, 0.15, 18.47], [-8.29, -1.88, 18.37], [-7.84, 1.86, 18.27]], "relaxed_positions_A": [[-5.96, -4.06, 6.57], [-3.97, -2.03, 6.57], [-7.94, -4.06, 8.54], [-5.95, -2.03, 8.5], [-5.95, -4.06, 10.51], [-7.94, -2.03, 10.5], [-7.94, -4.06, 12.43], [-5.95, -2.03, 12.49], [-5.99, -4.1, 14.4], [-7.97, -2.01, 14.42], [-7.95, -3.9, 16.54], [-5.96, -2.06, 16.11], [-5.96, -0.0, 6.57], [-3.97, 2.03, 6.57], [-7.94, -0.0, 8.54], [-5.95, 2.03, 8.5], [-5.95, -0.0, 10.51], [-7.94, 2.03, 10.5], [-7.94, 0.01, 12.43], [-5.95, 2.04, 12.47], [-5.9, 0.04, 14.4], [-7.93, 2.0, 14.45], [-7.76, -0.04, 16.47], [-5.81, 2.06, 16.42], [-1.99, -4.06, 6.57], [-7.94, 2.03, 6.57], [-3.97, -4.06, 8.54], [-1.98, -2.03, 8.5], [-1.98, -4.06, 10.51], [-3.97, -2.03, 10.5], [-3.97, -4.08, 12.45], [-1.97, -2.04, 12.49], [-1.99, -4.07, 14.42], [-3.95, -2.06, 14.46], [-4.07, -3.99, 16.56], [-1.96, -2.14, 16.42], [-1.99, -0.0, 6.57], [-3.97, -6.09, 6.57], [-3.97, -0.0, 8.54], [-5.95, -6.09, 8.5], [-1.98, -0.0, 10.51], [-3.97, 2.03, 10.5], [-3.94, -0.01, 12.44], [-5.96, -6.11, 12.48], [-2.02, -0.03, 14.48], [-7.94, -6.09, 14.46], [-4.07, -0.18, 16.63], [-6.06, -6.1, 16.36], [-9.93, -4.06, 6.57], [-7.94, -2.03, 6.57], [-7.94, 4.06, 8.54], [-9.92, -2.03, 8.5], [-9.92, -4.06, 10.51], [-3.97, -6.09, 10.5], [-0.01, -0.0, 12.47], [-9.94, -2.03, 12.48], [-9.9, -4.07, 14.46], [-3.99, -6.08, 14.51], [-0.02, -0.05, 16.43], [-9.97, -1.94, 16.37], [-9.02, -4.57, 29.45], [-5.45, 0.02, 29.43], [-7.48, 3.7, 29.08], [-3.62, 1.63, 29.09], [-7.98, -2.3, 28.98], [-5.67, -4.89, 28.98], [-4.62, 2.15, 26.91], [-10.99, -3.41, 26.9], [-7.09, 2.18, 26.57], [-3.09, 0.16, 26.57], [-7.56, -3.82, 26.18], [-5.17, -6.38, 26.17], [-4.2, 0.86, 24.38], [-6.64, 3.41, 24.4], [-6.67, 0.9, 23.95], [-8.66, -3.16, 23.95], [-7.16, -5.15, 23.52], [-0.76, 0.41, 23.51], [-3.81, -0.47, 21.75], [-6.18, 2.05, 21.8], [-6.25, -0.43, 21.29], [-8.27, -4.48, 21.42], [-6.78, -6.46, 20.84], [-6.32, -2.96, 20.92], [-9.27, -4.07, 19.18], [-5.78, 0.59, 19.0], [-5.8, -1.86, 18.52], [-7.85, -6.0, 18.33], [-2.21, 0.22, 18.42], [-5.93, -4.37, 18.44], [-3.07, -2.54, 29.45], [-3.47, -6.07, 29.43], [-5.49, -2.39, 29.08], [-9.57, -0.4, 29.09], [-2.02, -0.27, 28.98], [-7.66, 1.21, 28.98], [-2.64, -3.94, 26.91], [-5.03, -1.37, 26.9], [-5.1, -3.92, 26.57], [-9.04, -1.87, 26.57], [-1.6, -1.79, 26.18], [-7.15, -0.29, 26.17], [-10.15, -1.17, 24.38], [-4.65, -2.68, 24.4], [-4.69, -5.19, 23.95], [-2.71, -1.13, 23.95], [-9.15, 0.94, 23.52], [-6.71, -1.62, 23.51], [-9.75, -2.48, 21.77], [-4.24, -4.0, 21.76], [-4.28, -6.49, 21.36], [-2.33, -2.48, 21.3], [-8.74, -0.39, 20.85], [-8.3, 3.09, 21.08], [-3.37, -1.99, 18.98], [-3.71, -5.49, 19.01], [-11.71, -3.87, 18.95], [-9.77, 0.14, 18.42], [-8.29, -1.9, 18.4], [-7.84, 1.87, 18.28]], "largest_force_eV_per_A": 0.022}, "notes_on_the_results": {"warnings": ["Alone, the slab of PtGe₂ has rearranged, moving an atom of Ge by 1.4 Å. Its bare levels are that slab's, and the work is measured against it."]}, "run_times": ["structure search with the learned potential PET-MAD and D3 (120 atoms): 173 s on 16 vCPUs (AMD EPYC).", "r²SCAN+rVV10 relaxation of a slab in our DFT code, 3 runs (60 to 120 atoms): 61 to 523 s each on 16 vCPUs (Intel Xeon).", "r²SCAN+rVV10 single point of a slab in our DFT code, 3 runs (60 to 120 atoms): 71 to 359 s each on 16 vCPUs (Intel Xeon)."]}